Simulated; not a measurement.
{"formula": "Ac2CrO6", "space_group": "C2/c", "property": "spin–orbit splittings at the band edges", "method": {"name": "r²SCAN with spin–orbit coupling", "program": "dft", "known_error": "In our tests on 11 semiconductors with no atom heavier than tellurium, r²SCAN's split-off energies were typically 5% under the measured ones (in Carrier and Wei, arXiv:cond-mat/0403409), while its gaps are usually too narrow, and its spin splittings have had only one test against measurement (Sakano et al., arXiv:1205.3005)."}, "notes": ["The bands, and so the gap, were made self-consistent with spin–orbit coupling, with no atom moved.", "The crystal has an inversion, which with time reversal keeps every level twofold, so no band's spins are split.", "Coordinates of k are in the reciprocal axes of the conventional cell.", "The remaining notes are on the crystal's structure and ground state.", "The gap in r²SCAN is typically 20 to 30% too narrow, by our tests."], "structure": {"cell": {"a": 15.044, "b": 4.475, "c": 8.673, "beta": 106.89}, "sites": [["Cr", "4e", 0, 0.0433, 0.25], ["Ac", "8f", 0.167, 0.4921, 0.0836], ["O", "8f", 0.0016, 0.2606, 0.4038], ["O", "8f", 0.094, 0.1619, 0.7946], ["O", "8f", 0.245, 0.0162, 0.6223]], "relaxed_in": "r²SCAN", "starting_structure": "a guess, made by putting other elements into another crystal's structure, and relaxing or resizing it with learned potentials"}, "values": {"r²SCAN_gap_without_the_coupling_eV": 2.02, "r²SCAN_gap_with_the_coupling_eV": 1.99, "valence_top_at": "near k = (0.41, 0.28, −0.3)", "conduction_bottom_at": "zone-boundary point k = (1, 0, 0)", "valence_spin_splitting_meV": 0, "valence_spin_splitting_coefficient_α_eV_Å": 0, "conduction_spin_splitting_meV": 0, "conduction_spin_splitting_coefficient_α_eV_Å": 0}, "ground_state": {"method": "r²SCAN", "program": "dft", "energy_above_hull_meV_per_atom": 0, "magnetic_order": "none"}, "notes_on_the_results": {"notes": ["Without the coupling, neither edge is a threefold level that lies clear of the other bands, so no split-off energy is given."]}, "run_times": {"this_property": ["r²SCAN+SOC single point with band energies (18 atoms, 36 k-points, with a search for the band edges over many further k-points): 12 min on 16 vCPUs (AMD EPYC)."]}}